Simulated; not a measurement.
{"formula": "MoMn2GeN", "space_group": "P4/mmm", "property": "Bader charges", "method": {"name": "r²SCAN, with Bader's analysis of the density", "program": "our DFT code", "known_error": "In our tests on over 100 crystals, our DFT code's and VASP's mean charges of an element differed by 0.01 e in the median, and by about 0.3 e at most, in perchlorates, where our DFT code's match a calculation with all the electrons."}, "notes": ["A Bader charge is not an oxidation state: in a salt it's usually smaller, and in an alloy it also counts how the atoms share the space.", "Our own script averages the atoms' charges, and gives any maximum of the density on a bond between two like atoms of a non-metal or metalloid to those atoms.", "Electrons between the atoms, as in an electride, count as an atom's unless the density has a maximum there.", "The remaining notes are on the crystal's structure and ground state.", "r²SCAN can give a metal moments that are too large, or that the real one lacks, and can choose the wrong order."], "caution": "The crystal's structure or ground state is in some doubt; see the notes after the results.", "values": {"mean_charges_e": {"Mo": 0.77, "Mn": 0.79, "Ge": -0.72, "N": -1.63}, "mean_basin_volumes_Å3": {"Mo": 14.5, "Mn": 10.7, "Ge": 18.5, "N": 8.8}}, "structure": {"cell": {"a": 3.929, "c": 4.097}, "sites": [["Mo", "1a", 0, 0, 0], ["Mn", "2e", 0, 0.5, 0.5], ["Ge", "1c", 0.5, 0.5, 0], ["N", "1b", 0, 0, 0.5]], "relaxed_in": "r²SCAN", "starting_structure": "a calculated one from the Alexandria database"}, "ground_state": {"method": "r²SCAN", "program": "our DFT code", "energy_above_hull_meV_per_atom": 114, "magnetic_order": "antiferromagnetic", "kind_of_order_is_decided_in_this_method": false}, "notes_on_the_results": {"notes": ["The remaining notes are on the crystal's structure and ground state.", "The magnetic order is undecided, since the lowest states are too close to rank with confidence."]}, "run_times": {"this_property": ["Our DFT code, r²SCAN single point with Bader charges (10 atoms, 648 k-points, spin-polarised): 2.8 min on 4 vCPUs (Intel Xeon)."]}}